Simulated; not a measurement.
{"material": "amorphous SiO₂/largely crystalline HfO₂ with an oxide layer of 50% Ra and 50% Zr", "family": "dipole layers between amorphous silica and largely crystalline hafnia", "design": {"dopant": "Zr", "codopant": "Ra", "share": 50}, "added_cations_1e14_per_cm2": {"Ra": 3.63, "Zr": 3.63}, "method": "Learned potentials made this structure. NEP89 quenched the two films, and PET-MAD relaxed them, and then, with every mass set to 25 u, melted the middle of the stack at 5000 K, held it at 3200 K for 4.5 ps, cooled it to 1400 K in 9 ps and then to 100 K, and relaxed it. r²SCAN at 500 eV (PAW, Γ point, dipole correction) then relaxed it for up to 12 steps, towards 0.12 eV/Å. Atoms tagged 0 stayed where the potentials put them, and those tagged 2 moved as one body. The undoped stacks' and crystalline oxides' values were calculated beforehand in the DFT code, with the same PAW files. A threshold shift is the vacuum step of a blank, which is the same stack with a layer of HfO₂, less this stack's.", "check_against_measurements": "This method missed its check: for six elements, differences between mean shifts were 0.32 V off, where 0.25 was allowed and predicting no change gives 0.44. That supports a large change's direction, and not its size. The other quantities are unchecked. No measured shift was compared for Ra. No measured shift was compared for Zr.", "limits": "There is no silicon channel, gate metal or fixed charge, and the layer was put at the interface by hand. The potentials have no explicit long-range electrostatics. PET-MAD's energies favour large dipoles more than r²SCAN's do, so it probably exaggerates differences between layers. The slab's free faces can set its gap. The melt's height is fixed by an assumed volume for each oxide, which the added thickness mostly repeats.", "note": "This is one small glass. Its step scatters from glass to glass by 0.6 to 1.2 V, depending on the layer, so only the mean of many is a prediction. A state's shares are as the DFT code divides it among the atoms, and another division would give other shares.", "zero_of_the_shifts": "The blank only adds HfO₂ to HfO₂, which should shift nothing, yet its vacuum step lies 0.26 ± 0.05 V from that of the stack with no layer, for an unknown cause. So the zero of these shifts is unsure by about that much, and those from the blank were mostly more negative than the measured ones.", "threshold_shift_of_all_cells_V": {"mean": -0.737, "standard_error": 0.071, "cells": 128, "mean_from_the_stack_with_no_layer": -0.472}, "r2SCAN": {"vacuum_step_hafnia_less_silica_eV": -0.429, "slab_gap_eV": 4.038, "highest_filled_state_shares": {"O": 0.95, "Si": 0.0, "Hf": 0.05, "Zr": 0.0, "Ra": 0.0}, "lowest_empty_state_shares": {"O": 0.46, "Si": 0.02, "Hf": 0.12, "Zr": 0.36, "Ra": 0.04}, "threshold_shift_V": -1.574, "largest_force_left_eV_per_angstrom": 0.115, "dopants": {"Ra": {"effective_coordination_number": 6.9, "oxygen_bond_angstrom": 2.849, "share_of_its_oxygens_on_Si": 0.38, "share_of_its_oxygens_on_Hf": 0.54}, "Zr": {"effective_coordination_number": 4.8, "oxygen_bond_angstrom": 2.043, "share_of_its_oxygens_on_Si": 0.42, "share_of_its_oxygens_on_Hf": 0.47}}, "Si_O_Si_bridges": 43, "oxygens_on_one_Si": 10, "O_O_bonds": 0}, "structure_from_the_learned_potentials": {"cell_angstrom": [10.5, 10.5, 30.0], "elements": "O O Si O Si Si Si O O O O Si O O O O O O O Si O Si O Si O Si Si O O Si O Si O O O O O Si O O Si O Si Si O O Si O O O O Si Si O O O Si O Si O O O O O O O O Si O Si Si O Hf O O Hf O Hf O O Hf O Hf O O O O O Hf Hf O O Hf O O O O Hf O O Hf O O O O O O O Hf Hf O O O O Hf O Hf O Hf Hf O O Hf Hf Hf O O Hf O O Hf O Hf O O O O Hf O Hf O O O O Zr O Ra Ra O Ra Zr O O O O Ra O Zr O O O Zr O O", "tags": "01110001101101101001010101101101101111000100010111111011000110001001110122111111122221211221121121211211112212212122222112221121222221112211212111111111111111111111", "positions_angstrom": [[1.367, 3.552, 9.054], [2.672, 2.433, 11.121], [6.755, 5.069, 9.59], [2.663, 2.898, 16.448], [2.68, 0.043, 7.259], [1.785, 3.06, 7.558], [7.221, 2.867, 5.943], [8.026, 8.403, 13.232], [9.137, 10.094, 10.979], [1.906, 1.447, 7.491], [7.37, 1.42, 10.613], [6.502, 8.766, 12.844], [5.672, 4.278, 8.646], [3.29, 9.226, 13.349], [5.583, 7.43, 12.695], [3.459, 10.0, 8.605], [3.795, 0.466, 15.3], [0.466, 3.497, 6.633], [2.461, 7.602, 8.584], [1.702, 9.521, 13.28], [6.526, 1.433, 5.542], [3.112, 4.991, 13.328], [8.234, 2.994, 7.295], [7.605, 10.34, 10.468], [9.153, 5.465, 6.565], [4.744, 6.818, 11.414], [8.057, 3.504, 14.145], [6.089, 9.77, 6.776], [1.325, 0.383, 14.088], [4.302, 10.37, 13.905], [8.081, 5.749, 8.883], [0.212, 10.241, 10.566], [0.502, 1.29, 10.228], [5.876, 3.805, 6.156], [7.907, 2.799, 15.606], [1.117, 9.733, 11.793], [5.853, 6.131, 10.451], [1.224, 2.725, 10.448], [10.291, 7.312, 7.878], [7.688, 7.738, 7.353], [4.943, 3.433, 7.466], [5.826, 9.756, 13.956], [8.811, 6.591, 7.686], [9.366, 3.856, 6.413], [3.839, 0.305, 6.111], [3.938, 8.049, 10.696], [5.399, 0.698, 6.508], [3.71, 3.467, 13.325], [9.672, 5.806, 12.541], [5.252, 2.855, 11.275], [3.652, 5.76, 11.986], [0.053, 4.491, 12.745], [6.853, 2.731, 11.387], [5.242, 8.067, 8.566], [7.432, 4.042, 10.664], [0.298, 3.612, 11.417], [3.756, 8.474, 9.137], [8.5, 3.417, 5.023], [6.584, 8.789, 7.943], [6.576, 9.574, 11.451], [1.498, 4.855, 13.395], [1.533, 9.385, 6.962], [3.312, 3.668, 7.256], [7.314, 9.8, 8.992], [4.289, 1.012, 12.758], [0.505, 9.265, 9.355], [5.182, 1.82, 7.698], [0.482, 8.03, 15.477], [7.347, 2.583, 12.96], [3.944, 2.429, 12.107], [1.046, 8.33, 8.141], [10.062, 6.647, 15.434], [8.354, 9.665, 23.442], [4.856, 0.601, 24.97], [5.166, 5.346, 17.235], [1.174, 0.06, 19.548], [8.419, 1.705, 21.131], [4.948, 5.551, 19.327], [8.35, 9.389, 21.337], [4.934, 9.368, 21.333], [10.125, 2.883, 20.763], [10.102, 5.533, 23.161], [1.35, 4.414, 23.446], [3.104, 0.277, 23.158], [3.102, 5.525, 23.152], [6.709, 9.376, 19.439], [10.104, 0.282, 23.15], [6.597, 4.151, 19.292], [5.244, 6.429, 15.636], [6.604, 7.001, 24.543], [1.352, 0.599, 24.971], [7.089, 7.083, 15.359], [5.04, 0.099, 19.7], [1.349, 3.041, 24.921], [3.568, 7.228, 18.759], [10.485, 1.939, 16.151], [4.849, 3.043, 24.924], [8.3, 5.451, 19.68], [3.102, 2.999, 22.964], [10.049, 1.42, 19.18], [6.531, 2.854, 20.852], [8.351, 5.853, 24.977], [4.644, 8.131, 16.231], [1.228, 4.137, 21.287], [9.996, 9.378, 19.343], [1.585, 1.758, 20.528], [10.102, 8.256, 22.964], [6.603, 8.254, 22.96], [6.634, 7.965, 20.918], [10.104, 7.003, 24.549], [4.853, 5.852, 24.966], [4.834, 6.855, 20.951], [10.104, 3.006, 22.963], [8.411, 4.169, 21.279], [3.104, 6.998, 24.539], [3.103, 8.25, 22.956], [10.105, 1.749, 24.544], [6.605, 0.282, 23.153], [6.604, 1.747, 24.548], [3.05, 3.185, 20.854], [4.552, 1.78, 20.7], [8.354, 0.6, 24.97], [1.353, 9.664, 23.442], [3.104, 1.748, 24.549], [10.145, 7.891, 20.788], [4.911, 4.229, 21.296], [8.353, 8.295, 24.916], [3.09, 7.973, 20.82], [4.852, 8.293, 24.914], [8.355, 3.041, 24.918], [4.853, 4.41, 23.446], [6.604, 5.529, 23.154], [8.354, 4.416, 23.448], [3.072, 9.621, 19.56], [7.391, 4.946, 14.096], [1.72, 7.887, 16.508], [1.355, 8.293, 24.915], [4.854, 9.664, 23.442], [6.624, 1.422, 19.416], [8.335, 0.236, 19.773], [1.355, 5.852, 24.972], [1.248, 9.434, 21.29], [6.598, 3.003, 22.967], [1.822, 0.029, 17.571], [3.341, 8.891, 17.493], [9.514, 3.845, 18.873], [5.182, 2.508, 16.731], [9.13, 0.408, 14.065], [1.42, 6.948, 20.644], [8.017, 8.387, 17.308], [1.899, 1.248, 15.963], [8.204, 0.592, 17.582], [9.668, 3.53, 13.775], [6.745, 6.703, 19.208], [9.958, 9.224, 15.779], [1.425, 5.343, 17.714], [0.972, 8.219, 13.912], [8.582, 6.619, 14.047], [3.691, 5.694, 14.63], [3.369, 4.241, 19.182], [4.682, 10.45, 17.773], [9.094, 2.284, 17.397], [9.706, 6.687, 19.007], [8.374, 6.828, 21.2]]}, "structure_after_r2SCAN": {"cell_angstrom": [10.5, 10.5, 30.0], "elements": "O O Si O Si Si Si O O O O Si O O O O O O O Si O Si O Si O Si Si O O Si O Si O O O O O Si O O Si O Si Si O O Si O O O O Si Si O O O Si O Si O O O O O O O O Si O Si Si O Hf O O Hf O Hf O O Hf O Hf O O O O O Hf Hf O O Hf O O O O Hf O O Hf O O O O O O O Hf Hf O O O O Hf O Hf O Hf Hf O O Hf Hf Hf O O Hf O O Hf O Hf O O O O Hf O Hf O O O O Zr O Ra Ra O Ra Zr O O O O Ra O Zr O O O Zr O O", "tags": "01110001101101101001010101101101101111000100010111111011000110001001110122111111122221211221121121211211112212212122222112221121222221112211212111111111111111111111", "positions_angstrom": [[1.367, 3.552, 9.054], [2.652, 2.467, 11.085], [6.752, 5.075, 9.602], [2.559, 2.97, 16.587], [2.68, 0.043, 7.259], [1.785, 3.06, 7.558], [7.221, 2.867, 5.943], [7.926, 8.471, 13.338], [9.115, 10.125, 10.971], [1.906, 1.447, 7.491], [7.308, 1.439, 10.547], [6.427, 8.827, 12.864], [5.672, 4.278, 8.646], [3.166, 9.29, 13.472], [5.546, 7.473, 12.68], [3.459, 10.0, 8.605], [3.76, 0.665, 15.291], [0.466, 3.497, 6.633], [2.461, 7.602, 8.584], [1.585, 9.63, 13.346], [6.526, 1.433, 5.542], [3.086, 5.023, 13.308], [8.234, 2.994, 7.295], [7.583, 10.361, 10.469], [9.153, 5.465, 6.565], [4.734, 6.828, 11.41], [8.028, 3.541, 14.102], [6.089, 9.77, 6.776], [1.234, 0.514, 14.108], [4.204, 10.462, 13.93], [8.081, 5.749, 8.883], [0.194, 10.254, 10.57], [0.481, 1.305, 10.208], [5.876, 3.805, 6.156], [7.832, 2.88, 15.577], [1.093, 9.779, 11.809], [5.852, 6.148, 10.444], [1.189, 2.746, 10.458], [10.291, 7.312, 7.878], [7.688, 7.738, 7.353], [4.943, 3.433, 7.466], [5.718, 9.812, 13.953], [8.811, 6.591, 7.686], [9.366, 3.856, 6.413], [3.839, 0.305, 6.111], [3.931, 8.065, 10.693], [5.399, 0.698, 6.508], [3.651, 3.491, 13.306], [9.642, 5.875, 12.585], [5.236, 2.895, 11.296], [3.648, 5.76, 11.952], [0.012, 4.546, 12.741], [6.836, 2.734, 11.38], [5.242, 8.067, 8.566], [7.429, 4.045, 10.66], [0.261, 3.651, 11.406], [3.756, 8.474, 9.137], [8.5, 3.417, 5.023], [6.584, 8.789, 7.943], [6.554, 9.607, 11.456], [1.475, 4.914, 13.341], [1.533, 9.385, 6.962], [3.312, 3.668, 7.256], [7.314, 9.8, 8.992], [4.209, 1.005, 12.687], [0.505, 9.265, 9.355], [5.182, 1.82, 7.698], [0.341, 8.133, 15.564], [7.367, 2.552, 12.928], [3.907, 2.456, 12.094], [1.046, 8.33, 8.141], [9.926, 6.747, 15.513], [8.151, 9.752, 23.525], [4.653, 0.688, 25.052], [4.958, 5.445, 17.32], [0.982, 0.144, 19.588], [8.23, 1.801, 21.198], [4.745, 5.645, 19.4], [8.146, 9.494, 21.412], [4.729, 9.46, 21.42], [9.931, 2.977, 20.826], [9.899, 5.62, 23.243], [1.147, 4.501, 23.529], [2.901, 0.364, 23.24], [2.9, 5.611, 23.234], [6.505, 9.47, 19.509], [9.901, 0.369, 23.232], [6.398, 4.233, 19.366], [5.074, 6.535, 15.738], [6.401, 7.087, 24.625], [1.149, 0.686, 25.053], [6.969, 6.968, 15.431], [4.836, 0.189, 19.78], [1.147, 3.128, 25.003], [3.37, 7.301, 18.846], [10.385, 1.969, 16.236], [4.646, 3.13, 25.007], [8.106, 5.554, 19.769], [2.899, 3.086, 23.047], [9.855, 1.513, 19.254], [6.328, 2.952, 20.931], [8.148, 5.94, 25.059], [4.548, 8.259, 16.353], [1.026, 4.211, 21.372], [9.792, 9.476, 19.41], [1.41, 1.857, 20.537], [9.9, 8.343, 23.046], [6.4, 8.341, 23.042], [6.433, 8.063, 20.989], [9.901, 7.09, 24.631], [4.65, 5.938, 25.048], [4.636, 6.944, 21.036], [9.901, 3.093, 23.045], [8.212, 4.267, 21.364], [2.901, 7.085, 24.622], [2.9, 8.337, 23.038], [9.902, 1.836, 24.627], [6.402, 0.368, 23.235], [6.401, 1.834, 24.63], [2.856, 3.273, 20.935], [4.346, 1.872, 20.775], [8.152, 0.686, 25.053], [1.15, 9.751, 23.524], [2.901, 1.834, 24.631], [9.941, 8.001, 20.86], [4.722, 4.313, 21.395], [8.15, 8.382, 24.998], [2.892, 8.059, 20.911], [4.65, 8.379, 24.996], [8.152, 3.128, 25.001], [4.65, 4.496, 23.528], [6.401, 5.616, 23.237], [8.151, 4.503, 23.53], [2.872, 9.683, 19.646], [7.357, 4.968, 13.939], [1.619, 7.948, 16.538], [1.153, 8.38, 24.997], [4.652, 9.75, 23.524], [6.413, 1.51, 19.515], [8.134, 0.34, 19.831], [1.152, 5.939, 25.054], [1.038, 9.544, 21.364], [6.395, 3.089, 23.05], [1.663, 0.088, 17.626], [3.164, 8.961, 17.586], [9.33, 3.948, 18.946], [5.141, 2.606, 16.948], [9.047, 0.46, 14.193], [1.216, 7.052, 20.741], [7.84, 8.469, 17.374], [1.828, 1.348, 16.031], [7.996, 0.747, 17.633], [9.649, 3.567, 13.772], [6.554, 6.797, 19.292], [9.866, 9.327, 15.957], [1.237, 5.489, 17.89], [0.768, 8.382, 13.983], [8.486, 6.657, 14.088], [3.66, 5.766, 14.587], [3.185, 4.341, 19.291], [4.43, 10.589, 17.873], [8.981, 2.383, 17.442], [9.514, 6.787, 19.111], [8.171, 6.927, 21.294]]}, "run_times": ["melt and quench of 2 cells with the learned potential PET-MAD, 64 runs (164 atoms): 1,951 to 5,797 s each on 4 vCPUs (AMD EPYC, Intel Xeon).", "r²SCAN relaxation, 128 runs (164 atoms): 260 to 1,866 s each on 16 vCPUs (AMD EPYC, Intel Xeon).", "HSE06 single point, 4 runs (164 atoms): 632 to 1,075 s each on 16 vCPUs (AMD EPYC, Intel Xeon)."]}